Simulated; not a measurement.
{"formula": "AgZnPO4", "space_group": "P2_1", "property": "point defect", "of": {"defect": "interstitial O"}, "method": {"name": "HSE06 supercell at one k-point, with the atoms held where r²SCAN left them after a search in PBEsol, and corrected for its size, with a higher spin's energy counted from its closed shell's by a second code", "program": "VASP 6.6.1, with our DFT code for the band gap and the permittivities, our DFT code for the energy of a higher spin against its closed shell, and pydefect 0.10.1 for the correction", "known_error": "This sort of defect wasn't checked systematically, but donors' levels deeper than 0.1 eV were 0.3 eV from measured ones on average, and anion vacancies' 0.5 eV; it binds localised holes less deeply than our study in r²SCAN, by up to 2 eV in the widest gaps. None of those checks against measurement had a state whose energy was counted from its closed shell's by a second code, as one is here."}, "notes": ["Charges from 0 to −2 were calculated, in a supercell of 56 atoms whose images lie 9.7 Å apart. There, at one mean-value k-point, away from Γ, VASP relaxed nine defect structures with PBEsol, and then, with r²SCAN, the best at each charge that the defect held. A relaxation stops, often at its first step in the second functional, once it is predicted to gain under 4 meV more in the first or 8 meV in the second, and that gain is counted. One that runs out of steps may have up to 50 meV left. The size correction (after Kumagai and Oba) uses a static permittivity of 8.0 to 8.6 by axis.", "The remaining notes are on the crystal's structure and ground state.", "r²SCAN puts Cu's and Ag's filled d levels too high, so such a compound's gap is typically 0.8 to 1.5 eV too narrow, and can close."], "caution": "Some of these results are doubtful; see the notes after them.", "values": {"host_band_gap_eV": 3.89, "stable_charges": [0, -1, -2], "further_charges_may_be_stable": true, "transition_levels": [{"charges": "0/-1", "above_valence_band_eV": 1.77, "below_conduction_band_eV": 2.12}, {"charges": "-1/-2", "above_valence_band_eV": 2.42, "below_conduction_band_eV": 1.47}]}, "structure": {"cell": {"a": 5.009, "b": 8.322, "c": 8.889, "beta": 90.42}, "sites": [["Ag", "2a", 0.0392, 0, -0.0018], ["Ag", "2a", 0.459, 0.0055, 0.5073], ["Zn", "2a", 0.0555, 0.6927, 0.6689], ["Zn", "2a", 0.4785, 0.6879, 0.171], ["P", "2a", 0.0211, 0.3098, 0.6652], ["P", "2a", 0.4368, 0.2979, 0.1655], ["O", "2a", 0.1574, 0.7789, 0.474], ["O", "2a", 0.1641, 0.8195, 0.1967], ["O", "2a", 0.1734, 0.4703, 0.6519], ["O", "2a", 0.2301, 0.1745, 0.6821], ["O", "2a", 0.2565, 0.798, 0.8266], ["O", "2a", 0.3243, 0.2101, 0.3039], ["O", "2a", 0.3289, 0.4717, 0.163], ["O", "2a", 0.3403, 0.2139, 0.0199]], "relaxed_in": "r²SCAN", "starting_structure": "a calculated one from the Alexandria database"}, "ground_state": {"method": "r²SCAN", "program": "our DFT code", "energy_above_hull_meV_per_atom": 9, "magnetic_order": "none"}, "notes_on_the_results": {"notes": ["VASP then ran HSE06 on four of the defect's structures and on the perfect cell, with the atoms held. Those are the states that were stable in r²SCAN or might become so, and the hybrid hasn't tested any other charge. The valence-band top is the perfect cell's highest level, moved by r²SCAN's step from its k-point to the true top, and the gap of 3.9 eV is HSE06's by our DFT code.", "As the Fermi level rises through the gap, the defect's charge goes from 0 to −1, then −2. (0/−1) lies 1.77 eV above the valence-band top and 2.12 eV below the conduction-band bottom. (−1/−2) lies 2.42 eV above the valence-band top and 1.47 eV below the conduction-band bottom. No positive state was found to be stable in the gap.", "At a charge of −2, it has 1 P at 1.77 Å, 2 Zn at 2.11 to 2.15 Å and 1 Ag at 2.40 Å, and one O atom has moved 1.3 Å away from it. At a charge of −1, with one unpaired electron and 81% of the atoms' spin on two O and one Ag, it has 1 P at 1.77 Å, 1 Zn at 2.08 Å and 1 Ag at 2.14 Å, and one O atom has moved 1.2 Å away from it. At a charge of 0, with two unpaired electrons and 60% of the atoms' spin on one O, it has 1 Zn at 2.16 Å, 2 Ag at 2.20 to 2.24 Å and 1 O at 2.62 Å.", "Where a closed shell's last filled and first empty orbitals lay close in energy and were at least partly localised, our DFT code relaxed it in r²SCAN both without spin and as a triplet. For the charge of 0, where they lay 0.30 eV apart, the triplet was then relaxed in VASP too, and there it lies 0.30 eV lower than the closed shell, and so takes its place. Our DFT code then ran HSE06 on both spins, each held at its own structure in r²SCAN. The higher spin's energy is VASP's for the closed shell plus our DFT code's difference, and its atoms' spins are our DFT code's, by Hirshfeld's partition. In HSE06 the triplet at 0 is 0.62 eV lower than the closed shell, and takes its place. No state with opposed spins and no net moment was sought.", "With self-interaction taken out, the study in r²SCAN traps a hole 3.01 eV from the valence-band top, at a charge of −1. Methods can differ by half an eV or more on such a carrier, even on one structure.", "No run was made at a positive charge, since the search stops where PBEsol shows no level of the defect's own for more holes, so such a state isn't ruled out.", "Each charge's spin was chosen at a k-point that splits degenerate levels, and in PBEsol unless another came close there or a triplet was run as above, so a higher one may be the true one. Only its likeliest places were calculated, so a lower one may have been missed. Only the nearest neighbours are listed, so longer bonds may be left out.", "HSE06 often makes so wide a gap too narrow, by a few tenths of an eV or, in the widest, by over 2 eV, so levels may lie further from one edge or both than is given, and one just inside the true gap may be missed.", "The remaining notes are on the crystal's structure and ground state.", "The crystal lies 9 meV per atom above another structure of this formula, a measured one (COD 2228075) in space group P2_1/c."]}, "run_times": {"this_property": ["Our DFT code, r²SCAN single point (28 atoms, 24 k-points): 37 s on 4 vCPUs (Intel Xeon).", "Our DFT code, HSE06 single point with band energies (28 atoms, 45 k-points, bands at 4 k-points): 10 min on 16 vCPUs (Intel Xeon).", "Our DFT code, r²SCAN single point with band energies (28 atoms, 54 k-points, bands at 4 k-points): 16 s on 16 vCPUs (Intel Xeon).", "Our DFT code, r²SCAN DFPT Γ-point phonons, permittivity and Born charges with their ground state (28 atoms, 54 k-points, further k-points of its own for the field's response): 5.4 min on 16 vCPUs (Intel Xeon).", "pydefect, finite-size charge corrections, 18 runs: 2 to 3 s each on 4 vCPUs, summing to 43 s.", "Our DFT code, r²SCAN relaxation of a supercell's atoms, to compare its spins, 2 runs (57 atoms, 1 k-point): 60 s (3 steps) and 3.2 min (spin-polarised, 7 steps) on 4 vCPUs (Intel Xeon).", "Our DFT code, HSE06 single point of a supercell, to compare its spins, 2 runs (57 atoms, 1 k-point): 1.7 min and 2.8 min (spin-polarised) on 4 vCPUs (Intel Xeon).", "Its runs, timed or not, include those on the perfect crystal, and the semilocal search for the defect's structures."]}}